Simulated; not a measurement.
{"formula": "Cs2UNp2S6", "space_group": "C2/m", "property": "band gap", "method": {"name": "HSE06, without phonons or spin–orbit coupling", "program": "dft", "known_error": "We have no test on such magnets, and in our tests on four magnetic dioxides of actinides HSE06 missed the measured gap by 0.3 eV on average."}, "notes": ["The least direct gap is taken within one spin.", "Spin–orbit coupling, which is left out, splits a partly filled f shell, and may change this gap markedly.", "Coordinates of k are in the reciprocal axes of the conventional cell.", "The remaining notes are on the crystal's structure and ground state.", "A partly filled 5f shell has several states in r²SCAN, and a calculation can end in one that is up to 0.1 eV per atom above the lowest, with another gap and another ranking of the magnetic orders.", "The ground state's moments on uranium and neptunium are the spins alone, without the orbital moments that spin–orbit coupling brings. The real moments on uranium and neptunium, and their order, may be quite different, or they may vanish.", "r²SCAN puts the filled 5f levels of uranium and neptunium too high and the empty ones too low, so the real gap may be much wider than r²SCAN's.", "r²SCAN+rVV10 can choose the wrong magnetic order, or give one to a crystal that really has none."], "caution": "The crystal's structure or ground state is in some doubt; see the notes after the results.", "values": {"band_gap_eV": 1.51, "gap_type": "indirect", "valence_top_at": "Γ", "conduction_bottom_at": "zone-boundary point k = (0.5, 0.5, −0.5)", "least_direct_gap_eV": 1.73, "least_direct_gap_at": "zone-boundary point k = (0, 1, 0)", "band_gap_with_spin_orbit_eV": null}, "structure": {"cell": {"a": 7.111, "b": 12.307, "c": 8.484, "beta": 106.33}, "sites": [["Cs", "4g", 0, 0.1683, 0], ["U", "2c", 0, 0, 0.5], ["Np", "4h", 0, 0.3337, 0.5], ["S", "4i", 0.2635, 0, 0.3209], ["S", "8j", 0.223, 0.1642, 0.6795]], "relaxed_in": "r²SCAN+rVV10", "starting_structure": "a calculated one from the Alexandria database"}, "ground_state": {"method": "r²SCAN+rVV10", "program": "dft", "energy_above_hull_meV_per_atom": 2, "band_gap_eV": 0.27, "band_gap_with_spin_orbit_eV": 0.23, "magnetic_order": "ferromagnetic", "kind_of_order_is_decided_in_this_method": false}, "notes_on_the_results": {"notes": ["Both edges belong to the majority spin.", "HSE06 with spin–orbit coupling isn't set up here for magnets. The change that the coupling makes in r²SCAN+rVV10 would leave a gap of 1.47 eV, but what it does to this partly filled shell there needn't hold in HSE06.", "The remaining notes are on the crystal's structure and ground state.", "The magnetic order is undecided, since an order that lay near or below parallel spins in rougher runs has no final run on this structure.", "A distortion to a lower symmetry strains the crystal by up to 0.2% and shifts atoms by up to 0.01 Å, which is averaged out in the structure that is given."]}, "run_times": {"this_property": ["HSE06 single point with band energies, with its SCF unconverged, 2 runs (11 atoms, 3×3×3 k-mesh, bands at 10 k-points, spin-polarised): 86 to 98 s each on 16 vCPUs (Intel Xeon).", "PBEsol+U single point, 2 runs (11 atoms, 8 k-points, spin-polarised): 27 s to 3.5 min each on 4 vCPUs (Intel Xeon).", "PBEsol+U search for the lowest filling of the orbitals (11 atoms, 8 k-points, spin-polarised, light settings): 5.2 min on 4 vCPUs (Intel Xeon).", "HSE06 single point with band energies (11 atoms, 3×3×3 k-mesh, bands at 10 k-points, spin-polarised): 29 min on 16 vCPUs (Intel Xeon).", "Together these used 9.1 vCPU-hours."]}}